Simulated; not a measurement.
{"formula": "Y3SeBr4Cl3", "space_group": "P3m1", "property": "refractive index and optical absorption", "method": {"name": "r²SCAN+rVV10 by independent particles, moved to HSE06's gap, without excitons, local fields, phonons or spin–orbit coupling", "program": "dft", "known_error": "In our tests on 54 crystals with direct gaps over 1.2 eV, it missed the refractive index measured below the gap by 3% on average, while Abbe numbers were about a quarter too high, and absorption near the edge was often only half the measured."}, "notes": ["Local fields would lower the index and the absorption most for light polarised perpendicular to its layers. In our tests on four layered semiconductors, that index less the one within the layers was 0.2 to 0.6 too high, so a large birefringence may be half the real one, and a small one many times too small or of the wrong sign.", "The remaining notes are on the crystal's structure and ground state.", "The gap of a halide in r²SCAN+rVV10 is typically 25 to 35% too narrow, by our tests."], "caution": "Some of these results are doubtful; see the notes after them.", "structure": {"cell": {"a": 8.092, "c": 6.175}, "sites": [["Y", "3d", 0.1593, 0.8407, 0], ["Se", "1a", 0, 0, 0.2587], ["Br", "1b", "1/3", "2/3", 0.7343], ["Br", "3d", 0.4981, 0.5019, 0.2404], ["Cl", "3d", 0.8441, 0.1559, 0.7622]], "relaxed_in": "r²SCAN+rVV10", "starting_structure": "a calculated one from the Open Quantum Materials Database"}, "values": {"refractive_index_at_long_wavelengths": 1.9, "electronic_permittivity": 3.62, "refractive_index_at_589_nm": 1.96, "refractive_index_at_589_nm_by_polarisation": {"across c": 1.98, "along c": 1.91}, "birefringence_at_long_wavelengths": 0.065, "birefringence_at_589_nm": 0.075, "abbe_number": 23, "onset_of_direct_absorption_at_1_per_μm_eV": 4.36, "onset_above_band_gap_eV": 0.15, "onset_of_direct_absorption_at_10_per_μm_eV": 4.46, "direct_absorption_at_589_nm_per_μm": 0, "efficiency_of_an_ideal_solar_cell_0.5_μm_thick_by_direct_absorption_percent": 0.0}, "ground_state": {"method": "r²SCAN+rVV10", "program": "dft", "energy_above_hull_meV_per_atom": 45, "magnetic_order": "none"}, "notes_on_the_results": {"notes": ["Every transition is moved up by 0.68 eV, which makes the least direct gap 4.23 eV, as in HSE06. That is also its band gap, to within 0.02 eV.", "The transition across r²SCAN+rVV10's least direct gap, at Γ, is weak: its Kane energy 2|p|²/m is 0.09 eV, as a mean over polarisations (0.14 across c and 0.00 along c). That is summed over the 2 transitions within about 0.03 eV of the lowest. The first transition at that point whose mean Kane energy is 1 eV or more lies 0.17 eV higher.", "The polarisations' onsets lie close together: their spread, from where one reaches 1 per μm to where all do, is 0.06 eV.", "Up to 11 eV, the mean ε₂, smoothed by 0.1 eV, has 5 peaks, of which the lowest in energy and the most prominent are 3.1 at 4.7 eV, 4.9 at 6.8 eV, 5.3 at 7.3 eV and 5.8 at 9.0 eV.", "Spin–orbit coupling, which is left out, narrows the band gap by 0.08 eV, and may move the onsets by as much.", "The onsets share the error of HSE06's gap. In our tests on crystals other than halides to which it gave 4 to 6 eV, HSE06 missed 14 measured band gaps by 0.4 eV on average, nearly always too narrow, and 28 edges of absorption by as much, either way."]}, "run_times": {"this_property": ["HSE06 single point with band energies (11 atoms, 18 k-points, bands at 5 k-points): 12 s on 16 vCPUs (AMD EPYC).", "r²SCAN+rVV10 single point with independent-particle optics (11 atoms, 60 k-points, 125 bands, k·p interpolation between the k-points): 59 s on 4 vCPUs (Intel Xeon).", "r²SCAN+rVV10 single point with independent-particle optics (11 atoms, 60 k-points, 1 k-point for the optics, 45 empty bands): 70 s on 4 vCPUs (Intel Xeon).", "Together these used 12 vCPU-minutes."]}}